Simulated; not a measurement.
{"formula": "Bi3ScS6", "space_group": "P2_1/m", "property": "refractive index and optical absorption", "method": {"name": "r²SCAN with spin–orbit coupling, by independent particles, with the shift that would give HSE06's gap without the coupling, and without excitons, local fields or phonons", "program": "dft", "known_error": "In our tests it missed 15 measured gaps of compounds of Tl, Pb or Bi by 0.4 eV on average, mostly too low, and eight refractive indices were 4% too high."}, "notes": ["Each transition is smeared by 0.1 eV, which limits how well an onset is placed.", "The remaining notes are on the crystal's structure and ground state.", "Without spin–orbit coupling, the gap in r²SCAN+rVV10 of a compound of Pb, Bi or Po can be far wider than the real one, as it is in PbTe and Bi₂Te₃.", "With spin–orbit coupling a gap in r²SCAN+rVV10 is usually too narrow, so it needn't be nearer the real one than the gap without."], "caution": "Some of these results are doubtful; see the notes after them.", "structure": {"cell": {"a": 11.272, "b": 3.857, "c": 11.419, "beta": 103.52}, "sites": [["Bi", "2e", 0.088, 0.25, 0.1649], ["Bi", "2e", 0.3464, 0.25, 0.9143], ["Bi", "2e", 0.8039, 0.25, 0.5087], ["Sc", "2e", 0.4669, 0.25, 0.3221], ["S", "2e", 0.0372, 0.25, 0.3814], ["S", "2e", 0.0751, 0.25, 0.8961], ["S", "2e", 0.4037, 0.25, 0.5437], ["S", "2e", 0.5658, 0.25, 0.8749], ["S", "2e", 0.6855, 0.25, 0.2462], ["S", "2e", 0.7151, 0.25, 0.7014]], "relaxed_in": "r²SCAN+rVV10", "starting_structure": "a calculated one from the Alexandria database"}, "values": {"refractive_index_at_long_wavelengths": 3.41, "electronic_permittivity": 11.7, "refractive_index_at_589_nm": 4.17, "refractive_index_at_589_nm_by_polarisation": {"along b": 4.06, "at 31° from a": 4.16, "at 18° from c": 4.29}, "birefringence_at_long_wavelengths": 0.082, "birefringence_at_589_nm": 0.231, "abbe_number": null, "onset_of_direct_absorption_at_1_per_μm_eV": 1.4, "onset_above_band_gap_eV": 0.29, "onset_of_direct_absorption_at_10_per_μm_eV": 2.0, "direct_absorption_at_589_nm_per_μm": 14, "efficiency_of_an_ideal_solar_cell_0.5_μm_thick_by_direct_absorption_percent": 24.4}, "ground_state": {"method": "r²SCAN+rVV10", "program": "dft", "energy_above_hull_meV_per_atom": 84, "magnetic_order": "none"}, "notes_on_the_results": {"notes": ["Every transition is moved up by 0.36 eV, which without the coupling would make the least direct gap 1.77 eV, as in HSE06. The coupling narrows r²SCAN's least direct gap by 0.44 eV, to 0.96 eV, which the shift makes 1.32 eV. It narrows r²SCAN's band gap by 0.43 eV, and the same change turns the 1.53 eV in HSE06 into 1.10 eV.", "Some polarisation reaches 1 per μm at 1.32 eV, and at 1.49 eV all of them do, a spread of 0.17 eV. The first polarisation lies at 41° from a and the last at 16° from c, 78° apart.", "Up to 8 eV, the mean ε₂, smoothed, has a peak of 15 at 4.2 eV.", "Light of 589 nm lies above the direct gap, so the index there is the real part of a complex one, which we haven't tested and which can change fast with the wavelength. The mean index rises by 0.2650 from 656 to 486 nm, for an Abbe number of 11.9, which doesn't count, since the crystal absorbs at or near those wavelengths.", "Sunlight (AM1.5G) offers 44.1 mA/cm² above the band gap of 1.10 eV, of which a film 500 nm thick on a mirror, with no reflection at its front, absorbs 33.0 by direct transitions. With only the radiative loss of a perfect absorber with that gap, a film's efficiency would be 24.4%.", "Without the coupling, by the same functional and shift, absorption would reach 1 per μm at 1.95 eV, which is 0.42 eV above its band gap of 1.53 eV; the spread between polarisations would be 0.19 eV; at 589 nm the absorption would be 3.1 per μm and the index 3.86; a film's efficiency would be 18.9%."]}, "run_times": {"this_property": ["r²SCAN single point (20 atoms, 20 k-points): 15 s on 4 vCPUs (AMD EPYC).", "r²SCAN single point (20 atoms, 90 k-points): 12 s on 16 vCPUs (AMD EPYC).", "r²SCAN single point with band energies, 2 runs (20 atoms, 20 k-points): 16 s (bands at 33 k-points) and 17 s (bands at 73 k-points) on 16 vCPUs.", "HSE06 single point with band energies (20 atoms, 36 k-points, bands at 4 k-points): 37 s on 32 vCPUs (AMD EPYC).", "r²SCAN+SOC single point with band energies (20 atoms, 20 k-points, with a search for the band edges over many further k-points): 30 s on 16 vCPUs (AMD EPYC).", "r²SCAN+SOC single point with independent-particle optics (20 atoms, 48 k-points, 384-point k-mesh for the optics, 198 empty bands): 70 min on 16 vCPUs (AMD EPYC).", "r²SCAN single point with independent-particle optics (20 atoms, 48 k-points, 384-point k-mesh for the optics, 99 empty bands): 2.5 min on 16 vCPUs (AMD EPYC).", "r²SCAN single point with independent-particle optics (20 atoms, 36 k-points, 99 empty bands): 20 min on 4 vCPUs (AMD EPYC).", "Together these used 21 vCPU-hours."]}}